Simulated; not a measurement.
{"formula": "Sc6PtCu2", "space_group": "Immm", "property": "relaxed structure and formation energy", "method": {"name": "r²SCAN", "program": "dft", "known_error": "On alloys and other crystals with few anions or none in our tests, it missed measured formation enthalpies by 0.05 eV per atom and volumes by 1.5% on average. Its competing phases and elements may have used any of our builds. Put on one zero, their energies agreed within 0.13 meV per atom in nine of ten, but about one magnetic run in fifty ended in another state."}, "notes": ["A learned potential took the relaxation's first steps, and DFT finished it. No distortion of lower symmetry was looked for, except any that an order of spins or orbitals brings, so the crystal may be unstable against one.", "The values with spin–orbit coupling rest on a further run, with no atom moved and the spins started along c. All the others leave it out.", "The hull is built from a list of measured and predicted phases of these elements, in the same method. Most of those were relaxed by a learned potential and then loosely by DFT, which in a few left the potential's cell as it was.", "In our tests the cohesive energies of 22 transition metals missed by 0.4 eV per atom on average, and a compound carries its elements' errors in proportion.", "The states at the Fermi level are averaged over about 0.1 eV.", "A label such as Sc1 counts that element's sites, in the structure's order.", "The formation energy is relative to hcp Sc (ferromagnetic in r²SCAN, unlike the real metal; the moments lower that metal by about 40 meV per Sc atom), fcc Pt and fcc Cu.", "Our list of phases has no other structure of this formula, so none was compared."], "caution": "Some of these results are doubtful; see the notes after them.", "structure": {"cell": {"a": 8.805, "b": 8.896, "c": 9.038}, "sites": [["Sc", "8l", 0, 0.3272, 0.2825], ["Sc", "8m", 0.1802, 0, 0.2666], ["Sc", "8n", 0.1942, 0.2499, 0], ["Pt", "2a", 0, 0, 0], ["Pt", "2d", 0.5, 0, 0.5], ["Cu", "4e", 0.3598, 0, 0], ["Cu", "4h", 0, 0.1291, 0.5]], "relaxed_in": "r²SCAN", "before_relaxation": {"source": "a calculated one from the Alexandria database", "space_group": "Immm", "cell": {"a": 8.786, "b": 8.971, "c": 9.088}, "sites": [["Sc", "8l", 0, 0.3266, 0.2806], ["Sc", "8m", 0.1799, 0, 0.2664], ["Sc", "8n", 0.1941, 0.2508, 0], ["Pt", "2a", 0, 0, 0], ["Pt", "2d", 0.5, 0, 0.5], ["Cu", "4e", 0.359, 0, 0], ["Cu", "4h", 0, 0.1305, 0.5]]}}, "values": {"formation_energy_eV_per_atom": -0.44, "energy_above_hull_meV_per_atom": 46, "cohesive_energy_eV_per_atom": 4.62, "band_gap_eV": 0.0, "states_at_fermi_level_per_eV_per_atom": 0.85, "unenhanced_sommerfeld_coefficient_mJ_per_K2_per_mol_of_atoms": 2.01, "density_g_per_cm3": 5.55, "volume_Å3_per_atom": 19.66, "magnetic_order": "ferromagnetic", "kind_of_order_is_decided_in_this_method": false, "net_moment_μB_per_formula_unit": 0.64, "formation_energy_with_spin_orbit_eV_per_atom": -0.439, "band_gap_with_spin_orbit_eV": 0.0, "states_at_fermi_level_with_spin_orbit_per_eV_per_atom": 0.86, "dimensions_of_bonding": 3, "is_polar": false, "nearest_neighbours_Å": {"Cu–Cu": 2.3, "Sc–Cu": 2.64, "Sc–Pt": 2.8}, "neighbours": {"Sc1": "3 Cu (1 at 2.64 and 2 at 2.78 Å), 1 Pt at 2.98 Å and 9 Sc at 3.08 to 3.40 Å", "Sc2": "3 Cu at 2.88 Å, 2 Pt at 2.88 and 3.52 Å and 9 Sc at 3.17 to 3.32 Å", "Sc3": "2 Cu at 2.66 and 2.90 Å, 2 Pt at 2.80 and 2.81 Å and 9 Sc at 3.15 to 3.42 Å", "Pt1": "8 Sc (4 at 2.80 and 4 at 2.88 Å) and 2 Cu at 3.17 Å", "Pt2": "12 Sc (4 at 2.81, 4 at 2.98 and 4 at 3.52 Å) [distorted icosahedron]", "Cu1": "1 Cu at 2.47 Å, 8 Sc (2 at 2.66, 4 at 2.78 and 2 at 2.88 Å) and 1 Pt at 3.17 Å", "Cu2": "1 Cu at 2.30 Å and 8 Sc (2 at 2.64, 4 at 2.88 and 2 at 2.90 Å)"}, "lowest_mixture_of_other_formulas": [{"formula": "Sc2Cu", "space_group": "Pnma", "share_of_atoms": 0.667, "formation_energy_eV_per_atom": -0.205, "structure_is_by_analogy": true}, {"formula": "Sc2Pt", "space_group": "Pnma", "share_of_atoms": 0.333, "formation_energy_eV_per_atom": -1.047, "structure_is_from": "the Materials Project"}], "energy_above_that_mixture_meV_per_atom": 46}, "notes_on_the_results": {"notes": ["The magnetic order is undecided, since the lowest states are too close to rank with confidence. DFT often gives a metal weak moments that the real one lacks, so this one's may not be real."]}, "run_times": {"relaxation_and_ground_state": ["The learned potential PET-MAD, first guess at the structure, which DFT may not use (18 atoms): 8 s on 4 vCPUs (AMD EPYC).", "r²SCAN single point, 2 runs (18 atoms): 26 s (96 k-points, light settings) and 36 s (3×3×3 k-mesh, spin-polarised) on 4 vCPUs (Intel Xeon).", "r²SCAN single point, 12 runs (18 atoms): from 18 s (256 k-points) to 1.8 min (96 k-points, spin-polarised, light settings) on 16 vCPUs (Intel Xeon), summing to 8.5 min.", "r²SCAN relaxation (18 atoms, 108 k-points, spin-polarised, 5 steps): 60 s on 16 vCPUs (Intel Xeon).", "r²SCAN single point with band energies (18 atoms, 256 k-points, bands at 102 k-points, spin-polarised): 1.8 min on 16 vCPUs (Intel Xeon).", "r²SCAN single point with density of states (18 atoms, 4×4×4 k-mesh, 8×8×8 k-mesh for the density of states, spin-polarised): 44 s on 16 vCPUs (Intel Xeon).", "r²SCAN+SOC single point with density of states (18 atoms, 4×4×4 k-mesh, 8×8×8 k-mesh for the density of states): 2.9 min on 16 vCPUs (Intel Xeon).", "Together these used 4.0 vCPU-hours."]}}